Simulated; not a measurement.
{"molecule": "SiMe3(vinyl)", "what": "The cross section and rate for the ionisation of vinyltrimethylsilane by electrons, with its polarisability, in the gas", "formula": "C5H12Si", "ligands": {"Me": "methyl", "vinyl": "vinyl"}, "about": "Each species is calculated as one molecule in vacuum, in its lowest form found. Molecules are chosen to fill series, and some have never been made.", "series": ["The ions of MMe3(vinyl), in the gas", "The ions of Si(vinyl)X3, in the gas", "The ions of SiMe3X, in the gas", "The ions of SiMeₙ(vinyl), in the gas", "The ions of SiMe₄₋ₙ(vinyl)ₙ, in the gas"], "method": {"structure": "The lowest form found of the neutral, a singlet, from starts that the learned potential OrbMol-v2 proposed. It was relaxed in ωB97X-D3(BJ), in PySCF.", "cross_section": "The binary-encounter-Bethe (BEB) model of Kim and Rudd (Phys. Rev. A 50, 3954), a formula with no fitted constant, on the binding and kinetic energies of Hartree–Fock orbitals from PySCF 2.15.1. Those are in def2-TZVP. The level with the largest share (96%) of the orbital that ωB97X-D3(BJ)'s ion lacks is moved to ωB97M-V's vertical ionisation energy, as is any that lies above that, and the others keep Hartree–Fock's energies, which are often too deep. The rates depend strongly on those levels, so they're rougher than the peak. It's the total over all the ions that a collision gives, but leaves out excitation followed by autoionisation. Orbitals of like energies are listed together. Atoms beyond Ne have that basis uncontracted, and SBKJC core potentials, after Huo and Kim (Chem. Phys. Lett. 319, 576). Ionisation from those cores is left out.", "on_G₀W₀'s_levels": "The same sum, on ωB97X-D3(BJ)'s orbitals in that basis, with their binding energies from PySCF's G₀W₀ (density-fitted, by analytic continuation), and with no level moved. Each estimates a band of the photoelectron spectrum, without spin–orbit coupling, though beyond about 20 eV a real band often breaks up into satellites. Levels that DFT puts deeper than 40 eV only keep DFT's energies, and are marked so. A level's make-up is Löwdin's, in the free atoms' orbitals.", "dipole_and_polarisability": "ωB97M-V without its VV10 term, in PySCF, with all electrons in x2c-TZVPPall and diffuse functions. The polarisability is the electronic part alone, from the dipole in small static fields."}, "checks_against_measurements": ["On 13 measured peak cross sections of main-group molecules (etchants, CO2 and halides of Si, Ga, Ge and Sn), BEB on Hartree–Fock's levels is off by a mean of 1.54 Å² (20.6%), and it misses the limits that were set beforehand (20% in values, 50% in their differences, and 85% of those with the right sign). Its mean signed error is -9.8%, and its largest is 3.71 Å². Its differences between related molecules are 38% off, and 10 of the 11 that are clearly not zero have the right sign. On those 13, BEB on G₀W₀'s levels is off by 22.7%, and misses the limits too. On 7 more (alcohols, oxides of nitrogen and C2H2), which are too few to judge, the two are off by 12.5% and 20.6%, or 16.1% and 19.5% with a rough value for SiMe4.", "The rates, and the cross sections away from the peak, aren't checked.", "On 240 measured photoelectron bands up to 20 eV, of 50 small closed-shell molecules with no metal (matched in order), G₀W₀ is off by a mean of 0.24 eV (1.6%) and at most 1.0 eV, which passes the limit of 3% that was set beforehand. On 58 measured first bands of closed shells, many with heavy atoms, G₀W₀ is off by a mean of 0.15 eV (1.3%) and at most 0.5 eV, which passes the limit of 3% that was set beforehand. Radicals' aren't checked.", "On 16 measured polarisabilities (of hydrides, halides, three metallocenes and OsO4), ωB97M-V is off by a mean of 0.31 Å³ (3.6%), which passes the limit of 6% that was set beforehand, as do its trends. It had no case like this one, so this counts as unchecked."], "vertical_ionisation_energy_eV": {"ωB97M-V": 9.71, "PBE0-D3(BJ)": 9.43, "r²SCAN-D4": 9.26, "B2GP-PLYP-D3(BJ)": 9.78, "CCSD(T)": 9.94}, "Hartree–Fock_orbitals_[binding_eV,kinetic_eV,electrons]": [[10.0, 26.9, 2, "moved to the ionisation energy"], [11.7, 28.9, 6], [14.4, 27.2, 6], [14.6, 25.5, 2], [15.1, 24.0, 4], [15.6, 24.9, 2], [16.4, 27.7, 2], [17.6, 22.5, 2], [21.1, 32.3, 2], [25.0, 33.0, 4], [26.1, 29.7, 2], [27.9, 38.5, 2], [304.9, 435.9, 10]], "BEB_cross_section_Å²": {"10 eV": 0.0448, "12 eV": 0.45, "15 eV": 1.88, "20 eV": 5.75, "30 eV": 11.3, "50 eV": 15.8, "70 eV": 16.6, "100 eV": 16.1, "200 eV": 12.5, "500 eV": 7.23, "1000 eV": 4.35}, "its_peak": {"eV": 72, "Å²": 16.7}, "BEB_rate_coefficient_for_Maxwellian_electrons_m³_per_s": {"kT = 2 eV": {"value": 3.2e-16, "with_the_methods'_highest_and_lowest_ionisation_energies": [3e-16, 3.7e-16]}, "kT = 3 eV": {"value": 2.8e-15, "with_the_methods'_highest_and_lowest_ionisation_energies": [2.7e-15, 3.1e-15]}, "kT = 5 eV": {"value": 2e-14, "with_the_methods'_highest_and_lowest_ionisation_energies": [2e-14, 2.1e-14]}, "kT = 10 eV": {"value": 1.1e-13, "with_the_methods'_highest_and_lowest_ionisation_energies": [1.1e-13, 1.1e-13]}}, "on_G₀W₀'s_levels": {"G₀W₀_levels_[binding_eV,kinetic_eV,electrons,make-up]": [[10.0, 29.2, 2, "93% C 2p"], [10.9, 30.2, 4, "64% C 2p"], [11.2, 27.7, 2, "72% C 2p"], [13.6, 28.1, 6, "59% C 2p, 38% H 1s"], [13.8, 26.0, 2, "60% C 2p, 37% H 1s"], [14.3, 24.3, 4, "60% C 2p, 34% H 1s"], [14.7, 25.6, 2, "62% C 2p, 28% H 1s"], [15.2, 26.9, 2, "65% C 2p, 22% H 1s"], [16.2, 22.8, 2, "64% C 2p"], [18.9, 33.0, 2, "33% C 2s, 30% C 2p"], [22.0, 33.8, 4, "52% C 2s, 37% H 1s"], [22.8, 30.7, 2, "50% C 2s, 31% H 1s"], [24.0, 38.2, 2, "63% C 2s"], [279.0, 435.5, 10, "99% C 1s", "DFT's"]], "BEB_cross_section_Å²": {"10 eV": 0.00563, "12 eV": 0.636, "15 eV": 2.5, "20 eV": 6.93, "30 eV": 13.1, "50 eV": 17.7, "70 eV": 18.5, "100 eV": 17.7, "200 eV": 13.7, "500 eV": 7.84, "1000 eV": 4.71}, "its_peak": {"eV": 69, "Å²": 18.5}, "BEB_rate_coefficient_for_Maxwellian_electrons_m³_per_s": {"kT = 2 eV": 3.9e-16, "kT = 3 eV": 3.5e-15, "kT = 5 eV": 2.4e-14, "kT = 10 eV": 1.3e-13}, "agreement": "Its first level, at 9.96 eV, is 3% above ωB97M-V's vertical ionisation energy. Its peak is 11% above that on Hartree–Fock's levels, and its rate at kT = 3 eV is 23% above theirs."}, "in_ωB97M-V": {"dipole_moment_D": 0.13, "mean_polarisability_Å³": 13.4}, "atoms_in_ωB97X-D3(BJ)_Å": "Si 0.000 0.000 0.000; C 1.720 -0.350 -0.658; H 2.337 -0.860 0.099; H 2.234 0.584 -0.936; H 1.679 -0.995 -1.550; C 0.130 1.113 1.502; H 0.715 0.632 2.302; H -0.867 1.347 1.909; H 0.626 2.064 1.248; C -1.033 0.829 -1.322; H -2.049 1.052 -0.959; H -1.122 0.198 -2.221; H -0.570 1.782 -1.627; C -1.939 -2.085 -0.011; C -0.798 -1.613 0.505; H -2.491 -1.538 -0.785; H -2.382 -3.037 0.310; H -0.303 -2.219 1.278", "run_times": ["ωB97X-D3(BJ) relaxations of a neutral species, with its vibrations, and its single points in four functionals and with spin–orbit coupling, and its ions at that structure, its Hartree–Fock orbitals and its dipole in small fields, in PySCF (18 atoms): 507 s on 8 vCPUs (AMD EPYC).", "ωB97X-D3(BJ) single points of a neutral and its cation, with the neutral's Hartree–Fock orbitals and G0W0 levels, in PySCF (18 atoms): 62 s on 4 vCPUs (AMD EPYC)."]}